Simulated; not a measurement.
{"formula": "C4H4CuN4O6", "space_group": "Pmna", "property": "lattice thermal conductivity", "of": {"temperature_K": 300}, "method": {"name": "the phonons' Boltzmann equation with three-phonon, four-phonon and isotope scattering but none by spins, and wave-like tunnelling between branches, on forces from r²SCAN+rVV10", "program": "The DFT code, phono3py 4.13 and FourPhonon 1.3, with our own scripts for the force constants", "known_error": "In our tests near 300 K, some in PBEsol, crystals that were too anharmonic for this method or had imaginary modes came out at 0.3 to 4 times the measured value."}, "notes": ["An element's sites are numbered in the order in which the structure lists them.", "Wavevectors q are in the reciprocal axes of the conventional cell.", "The remaining notes are on the crystal's structure and ground state.", "Without a U, the gap in r²SCAN+rVV10 of a compound with moments on an open d shell can be several times too narrow.", "r²SCAN+rVV10 can choose the wrong magnetic order, or give one to a crystal that really has none."], "caution": "Some of these results are doubtful; see the notes after them.", "structure": {"cell": {"a": 6.624, "b": 5.085, "c": 11.557}, "sites": [["Cu", "2a", 0, 0, 0], ["C", "8i", 0.1045, 0.1731, 0.4357], ["O", "4h", 0, 0.0137, 0.8272], ["O", "4h", 0, 0.3309, 0.7015], ["O", "4h", 0, 0.4194, 0.886], ["N", "4e", 0.2941, 0, 0], ["N", "4h", 0, 0.2625, 0.8032], ["H", "8i", 0.19, 0.3102, 0.3836]], "relaxed_in": "r²SCAN+rVV10", "starting_structure": "a measured one from the Crystallography Open Database"}, "values": {"conductivity_W_per_m_K": null}, "ground_state": {"method": "r²SCAN+rVV10", "program": "dft", "energy_above_hull_meV_per_atom": 595, "magnetic_order": "antiferromagnetic"}, "notes_on_the_results": {"notes": ["Those differ slightly, which adds to the error of any difference between the runs, and can by itself fail a check.", "The conductivity isn't settled, since the calculation gives its phonons a mean width of 30.0% of their frequencies, counting none as over 100%, which is too wide for the method, whose limit is 8%. That width may be the method's error, since the crystal has stiff bonds, with phonons up to 3217 cm⁻¹, and where such bonds swing, as in a molecular ion, this method can overstate four-phonon scattering. Without four-phonon scattering, whose calculated rates are unsure once they are so high, the mean width would be 2.7%. The fitted force constants give no imaginary phonon.", "Much of the heat would pass by tunnelling between modes, which this method overestimates in a crystal of weakly bound layers, chains or molecules. The solution itself came to 1.23 W/(m K), as a mean over directions. That and the figures below may be far off, and count as no values. In our tests, crystals that were too anharmonic mostly came out at 0.4 to 0.9 times their measured conductivities, but CuI at 4 times. The force constants were fitted to the forces in 20 randomly displaced supercells, with Born charges found by perturbation theory with PBEsol+U, on the crystal as relaxed in that, with a U of 7 eV on Cu.", "By direction, the solution came to 1.85 W/(m K) along a, 0.88 along b and 0.95 along c. The lowest isn't settled, since much of it is tunnelling between modes, which this method overestimates across weakly bound layers or chains. The middle principal value, 0.95, may be too high, since 88% of it is tunnelling between modes, which this method overestimates across weakly bound chains or molecules.", "The forces are those of the antiferromagnetic state that was calculated, at 0 K. Its spins then have less symmetry than the crystal, so the fit averages the force constants over their domains, and misses the harmonic forces by 0.3%. Heat that the spins carry is left out, and so is their scattering of phonons. That scattering would lower the lattice's part, above all where the spins are disordered. In our test at 300 K, MnF₂, MnO and MnTe, and NiO and Fe₂O₃ with a U, came out at 0.7 to 1.4 times their measured conductivities, but Cr₂O₃ at 3.4 times.", "The heat capacity is 1.92 MJ/(m³ K). In displacements as large as classical thermal motion's, the cubic forces are 12% of the harmonic ones. The strongest bonds set that figure, which says little of a loosely held atom. Over all the modes, most of which carry little heat, the phonons' widths are on average 30.0% of their frequencies, and would be 2.7% without four-phonon scattering. Four-phonon collisions make 52% of the scattering of those that carry the heat.", "Half of the heat is carried by phonons below 135 cm⁻¹, and nine tenths below 332, in a spectrum that reaches 3217 and whose widest gap runs from 1642 to 3204. Half is carried by free paths of over 2.8 nm, in modes that hold 1.8% of the heat capacity. Half is carried by phonons that are faster than 3.5 km/s, and half by those that live longer than 0.73 ps. These medians follow whichever modes still carry the heat, so more scattering can raise them.", "By frequency, in steps of 50 cm⁻¹ from zero, the shares of the heat are 22, 25, 8, 5, 4, 7 and 24%, with 5% above 350. By branch, counted from the lowest at each wavevector, the first 6 carry 7, 11, 4, 0, 0 and 0%, and the other 108 together 77%.", "These are the 8 modes with the largest shares of the heat on this mesh of 147 wavevectors, each with its number of equivalent wavevectors, its frequency, speed and lifetime, and their joint share: branch 10 at q = (1/7, 3/7, 1/3), ×8, 83 cm⁻¹, 6.5 km/s, 0.98 ps, 5.7%; branch 9 at q = (1/7, 3/7, 1/3), ×8, 81 cm⁻¹, 6.6 km/s, 0.65 ps, 4.0%; branch 2 at q = (1/7, 1/7, 0), ×4, 34 cm⁻¹, 2.8 km/s, 4.0 ps, 3.1%; branch 11 at q = (1/7, 3/7, 0), ×4, 86 cm⁻¹, 6.3 km/s, 1.00 ps, 2.8%; branch 40 at q = (2/7, 2/7, 1/3), ×8, 332 cm⁻¹, 4.0 km/s, 1.2 ps, 2.4%; branch 2 at q = (0, 1/7, 0), ×2, 28 cm⁻¹, 2.7 km/s, 5.0 ps, 2.3%; branch 40 at q = (2/7, 3/7, 1/3), ×8, 332 cm⁻¹, 4.1 km/s, 1.1 ps, 2.2%; branch 2 at q = (1/7, 0, 0), ×2, 13 cm⁻¹, 1.9 km/s, 13 ps, 2.0%. The modes nearest Γ also stand for the longer waves that the mesh misses, so their shares, and those of the lowest frequencies, depend on the mesh. The four-phonon rates are sampled at random, so the lifetime and share of a mode that is scattered mostly that way can be far off.", "It would be 120% higher without four-phonon scattering, 2% higher with one isotope of each element, and 1% lower by relaxation times, which treat every collision as resisting the flow. The rise without four-phonon scattering is more than those collisions' share suggests, partly since it rests on modes with little other scattering, which are sampled coarsely. Tunnelling between modes gives 62% of it, or 0.76 W/(m K), which is left out of the shares of the heat above. Our own correction for the longest sound waves, which phono3py's mesh samples poorly, gives 2% of the conductivity. In grains of 100 nm, whose walls scatter every phonon, it is 1.21 W/(m K), or 98% as much. That includes 0.76 W/(m K) of tunnelling, which was calculated again with the walls' scattering added to the modes' widths. Of the heat in those grains, tunnelling aside, half is carried below 136 cm⁻¹ and nine tenths below 332, and the lowest three branches carry 21%. Tunnelling isn't calculated again for the mean values without four-phonon scattering and with one isotope of each element, but is held at 0.76 W/(m K).", "By the fitted force constants, the lowest optical mode at Γ is 36 cm⁻¹, moving the atoms mostly along a, with 35% of its kinetic energy on Cu, 25% on C, 22% on O (12% on O1) and 16% on N (15% on N1); and the lowest mode of the waves that double the cell, at q = (0, 0, 1/2), is 23 cm⁻¹, moving the atoms mostly along a, with 34% of its kinetic energy on O (11% on O3 and 11% on O1), 26% on Cu, 20% on N (11% on N1) and 19% on C. Under 40 cm⁻¹ the fit can be off by tens of cm⁻¹, and can hide a weak instability. A mode can be low because its atoms are heavy, so these shares needn't show which atom is held most loosely.", "At 300 K its phonons are strongly damped. Heat then also shifts their frequencies, which is left out, and can change the value by a third or more. The widths and the four-phonon share may be too high, and the conductivity too low, since the crystal has stiff bonds, with phonons up to 3217 cm⁻¹, and where such bonds swing, as in a molecular ion, this method can overstate four-phonon scattering. Hydrogen's zero-point motion is large, and its effect on the force constants is left out. In our test, r²SCAN gave LiH 1.5 times its measured conductivity, and NaH 3 times a pressed pellet's.", "A separate calculation of its harmonic spectrum, by frozen waves, found no imaginary mode at its own wavevectors."]}, "run_times": {"this_property": ["Drawing of randomly displaced supercells: 6 s on 4 vCPUs (Intel Xeon).", "r²SCAN+rVV10 single point, 23 runs (spin-polarised): from 58 s (380 atoms, 2 k-points) to 6.0 min (380 atoms, 2×2×2 k-mesh) on 16 vCPUs, summing to 58 min.", "r²SCAN+rVV10 single point (380 atoms, 2 k-points, spin-polarised): 22 min on 16 vCPUs (Intel Xeon).", "PBEsol+U single point, 2 runs (76 atoms, 12 k-points, spin-polarised): 16 to 19 s each on 16 vCPUs.", "PBEsol+U search for the lowest filling of the orbitals (76 atoms, 4 k-points, spin-polarised, light settings): 41 s on 4 vCPUs (AMD EPYC).", "PBEsol+U relaxation, 2 runs (76 atoms, spin-polarised): 50 s (60 k-points, 2 steps) and 65 s (12 k-points, 12 steps) on 16 vCPUs (AMD EPYC).", "PBEsol+U single point with band energies, 2 runs (76 atoms, 60 k-points, spin-polarised): 1.9 min (bands at 58 k-points) and 1.9 min (bands at 45 k-points) on 16 vCPUs (AMD EPYC).", "PBEsol+U DFPT permittivity and Born charges with their ground state (76 atoms, 20 k-points, further k-points of its own for the field's response, spin-polarised): 1.9 min on 16 vCPUs (Intel Xeon).", "phono3py and FourPhonon, phonon Boltzmann transport with three-phonon scattering and randomly sampled four-phonon processes, after a fit of force constants to given forces (38 atoms, 147 three-phonon q-points): 13 min on 16 vCPUs (AMD EPYC).", "Together these used 27 vCPU-hours."]}}